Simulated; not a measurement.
{"film": "amorphous InGaZnO₄", "defect": "an oxygen vacancy", "method": "Plane-wave PAW DFT in VASP 6.6.1, with the potentials In_d, Ga_d_GW, Zn, O and H, at 450 eV, in a periodic amorphous cell of about 72 metal atoms, made self-consistent at the one k-point (¼, ¼, ¼). Each run begins with a rough one in PBEsol, which in a charged cell gives a BRMIX warning, as it starts from neutral atoms. Every run is a single point at a structure that r²SCAN relaxed in our DFT code, in a cell that a learned potential had quenched. A defect's structure is a minimum from a search about one site. It needn't be the lowest there, nor its charge the stable one. The cell has one defect for about 100 O, and a uniform background cancels any charge. Its O are matched to the perfect film's by the least movement, which also names any vacant site, and a distance from the defect is from the nearest of that site and its H. The O K edge is the absorption of X-rays by one O's 1s electron, in the dipole approximation, as the mean of three polarisations. The cell is made self-consistent, without spin, with a whole 1s electron or half of one taken from that O and from the cell, in the meta-GGA r²SCAN or LAK. With that density held, the empty levels are found at four special k-points. A line's energy is its level, plus the cost in total energy of the whole hole in the same functional, plus one constant for each method, which puts crystalline ZnO's highest peak at 537.6 eV, the median of seven published spectra, which span 1.1 eV. Lines are Gaussians, 1 eV wide at half height, and there are no vibrations or excitations of a second electron. Everything is for 528 to 548 eV. The edge is where the cross-section first reaches 0.25 Mb, the mean energy is weighted by it, and a peak is a maximum that stands out by 3% of the highest. An initial-state shift is the depth of r²SCAN's 1s level with no hole, less the mean in the perfect cell. For that, the levels of the half of the atoms that lie furthest from the defect are aligned with the perfect cell's. The O is the hydroxyl's, or at a vacancy the one within 4 Å whose level the vacancy changes most, up or down. It's compared with the O at the same site of the perfect film. A film's spectrum would be the mean over all its O. The initial-state shifts aren't corrected for the charged defect's periodic images or background. In, Ga and Zn count as bonded to O within 2.65, 2.35 and 2.5 Å, and to H within 2.45, 2.2 and 2.25, and H to O within 1.3.", "film's_making": "The film is modelled by 8 cubic, periodic and stoichiometric cells of 168 atoms, with no surface and no hydrogen of their own. A learned potential cooled each from a melt, at 10 K/ps from 1,900 to 700 K, at no pressure. r²SCAN relaxed the cells to zero pressure, though a cube keeps a shear stress of about 1 GPa, and aged them: it put a vacancy (neutral, and +2) or a proton at each O, or a hydride beside each metal atom, relaxed, undid that and relaxed again, and kept any form that was over 0.04 eV lower with no O–O or metal–metal bond. A wider search can still find lower ones. A sputtered or ALD film isn't made so, and its structure may differ.", "known_errors": "At three sites in r²SCAN with a whole hole, a 3×3×3 mesh in place of the four k-points changed the cross-section by 1% on average, and moved the edge and peaks by at most 0.1 eV, though a faint peak can come or go. No larger cell was tried, and no second code has repeated a spectrum.", "lab_check": "Six measured peaks of crystalline β-Ga₂O₃, In₂O₃ and Mg(OH)₂ were compared with our nearest ones. On the scale that we had fixed beforehand, from the highest peaks of ZnO and MgO, r²SCAN's with a whole hole were 1.0 eV off on average, or 30% of the peaks' spacing, which misses our bar of 15%. That matched different peaks of MgO, so after seeing the spectra we set the scale here on ZnO alone. On it the miss is 0.5 eV (15%) with a whole hole in either functional, which is no fresh test. Half a hole does as well on the oxides, but gives no separate first peak in the hydroxide. The heights weren't checked, and we found no measured spectrum of a film like these or of a defect.", "series": "O K edges: oxygen vacancies in amorphous InGaZnO₄", "cell": {"name": "cell 7, site 105", "atoms_with_no_defect": "In24 Ga24 Zn24 O96", "side_Å": 12.85, "film's_density_g/cm³": 5.84}, "charge": "+2", "metals_about_the_vacant_site_in_the_perfect_film": "InGaZn2", "atoms_within_4_Å_of_the_defect_or_described_below,_by_their_numbers_in_this_cell,_xyz_in_Å": "the vacant site: 0.00 0.00 0.00; O 149: 1.39 0.48 0.59; Ga 28: 1.57 -0.41 -1.13; Zn 48: 0.11 2.08 0.34; Zn 65: -2.12 -0.52 0.23; O 109: -1.65 1.33 0.78; O 85: 1.07 -2.17 0.10; In 20: 0.92 -1.05 1.98; O 127: -1.62 -2.24 -0.66; O 84: 1.61 1.29 -2.09; O 94: 0.83 -1.50 -2.52; O 124: -0.41 2.98 -1.22; O 78: -0.37 0.01 3.26; Ga 40: -0.65 -2.56 -2.29; O 91: -2.75 -0.86 2.08; Ga 24: -0.14 2.11 -2.87; O 90: -1.61 0.93 -3.06; Zn 70: -0.56 -3.49 0.60; O 120: 1.17 3.10 1.71; Zn 60: -2.23 0.93 2.84; O 101: 3.28 -1.12 -1.40; O 129: -0.11 -2.88 2.44; O 151: -3.59 -0.28 -1.18; In 5: 2.87 1.76 1.77; Ga 36: -3.05 2.50 0.35", "about_this_form": ["The perfect film here is a lower form of the cell, to which the search for this defect led."], "O": "atom 149", "is": "the most changed O within 4 Å", "neighbours_(and_how_many_O_each_metal_has)": "Ga at 1.95 Å (5 O), Zn at 2.06 Å (4 O), In at 2.12 Å (5 O), In at 2.29 Å (5 O)", "from_the_defect_Å": 1.58, "in_the_perfect_film": "Ga at 2.07 Å (5 O), In at 2.09 Å (5 O), In at 2.13 Å (6 O), Zn at 2.27 Å (5 O)", "moved_from_there_Å": 1.21, "initial-state_shift_in_r²SCAN_eV": 0.84, "of_which_the_change_from_the_perfect_film_eV": 1.16, "absorption_in_the_perfect_film": {"cross-section_in_Mb_at_every_0.5_eV_from_528_eV": {"r²SCAN, whole hole": "0.00 0.00 0.00 0.00 0.02 0.08 0.19 0.32 0.50 0.68 0.76 0.74 0.74 0.72 0.68 0.64 0.58 0.53 0.53 0.63 0.73 0.82 0.86 0.81 0.77 0.76 0.71 0.58 0.45 0.43 0.42 0.36 0.30 0.27 0.28 0.28 0.26 0.23 0.24 0.25 0.26", "r²SCAN, half a hole": "0.00 0.00 0.00 0.01 0.05 0.12 0.23 0.39 0.59 0.74 0.78 0.76 0.78 0.81 0.79 0.70 0.60 0.55 0.63 0.76 0.85 0.93 0.95 0.95 0.97 1.02 0.94 0.74 0.64 0.60 0.54 0.42 0.35 0.35 0.35 0.33 0.29 0.28 0.28 0.29 0.29", "LAK, whole hole": "0.00 0.00 0.00 0.00 0.03 0.10 0.20 0.33 0.49 0.65 0.72 0.71 0.70 0.70 0.67 0.62 0.57 0.52 0.51 0.61 0.70 0.78 0.83 0.79 0.74 0.72 0.68 0.56 0.44 0.44 0.43 0.36 0.29 0.26 0.28 0.28 0.25 0.23 0.23 0.25 0.26"}, "peaks_in_eV_(and_Mb)": {"r²SCAN, whole hole": "533.0 (0.76), 538.9 (0.86)", "r²SCAN, half a hole": "534.6 (0.81), 540.6 (1.02)", "LAK, whole hole": "533.0 (0.72), 539.0 (0.83)"}, "edge_eV": {"r²SCAN, whole hole": 531.25, "r²SCAN, half a hole": 531.08, "LAK, whole hole": 531.19}, "mean_energy_eV": {"r²SCAN, whole hole": 538.3, "r²SCAN, half a hole": 538.48, "LAK, whole hole": 538.3}}, "absorption_with_the_defect": {"cross-section_in_Mb_at_every_0.5_eV_from_528_eV": {"r²SCAN, whole hole": "0.00 0.00 0.00 0.00 0.00 0.01 0.03 0.10 0.29 0.70 1.13 1.25 0.95 0.67 0.61 0.69 0.78 0.71 0.56 0.56 0.62 0.64 0.64 0.57 0.51 0.53 0.57 0.66 0.65 0.53 0.42 0.36 0.34 0.38 0.42 0.39 0.32 0.32 0.35 0.37 0.38", "r²SCAN, half a hole": "0.00 0.00 0.00 0.00 0.00 0.02 0.06 0.16 0.37 0.68 1.07 1.27 1.05 0.83 0.74 0.74 0.85 0.82 0.72 0.72 0.76 0.80 0.74 0.64 0.62 0.64 0.75 0.85 0.77 0.63 0.52 0.44 0.44 0.49 0.47 0.40 0.38 0.40 0.42 0.43 0.43", "LAK, whole hole": "0.00 0.00 0.00 0.00 0.00 0.01 0.04 0.12 0.34 0.78 1.14 1.17 0.85 0.61 0.59 0.70 0.78 0.66 0.52 0.55 0.61 0.63 0.61 0.54 0.48 0.50 0.54 0.61 0.61 0.51 0.42 0.36 0.35 0.38 0.42 0.38 0.33 0.31 0.34 0.36 0.37"}, "peaks_in_eV_(and_Mb)": {"r²SCAN, whole hole": "533.4 (1.26), 536.1 (0.78), 538.7 (0.65), 541.7 (0.67), 545.0 (0.42)", "r²SCAN, half a hole": "533.4 (1.28), 536.1 (0.87), 538.5 (0.80), 541.5 (0.85), 544.6 (0.50)", "LAK, whole hole": "533.3 (1.21), 535.9 (0.78), 538.6 (0.63), 541.7 (0.63), 545.0 (0.42)"}, "edge_eV": {"r²SCAN, whole hole": 531.94, "r²SCAN, half a hole": 531.75, "LAK, whole hole": 531.86}, "mean_energy_eV": {"r²SCAN, whole hole": 538.57, "r²SCAN, half a hole": 538.73, "LAK, whole hole": 538.54}}, "change_from_the_perfect_film_eV": {"edge": {"r²SCAN, whole hole": 0.69, "r²SCAN, half a hole": 0.68, "LAK, whole hole": 0.66}, "mean energy": {"r²SCAN, whole hole": 0.27, "r²SCAN, half a hole": 0.25, "LAK, whole hole": 0.24}}, "run_times": ["r²SCAN ground state, with core levels and field gradients, in VASP, 2 runs (167 to 168 atoms): 767 to 941 s each on 16 vCPUs (AMD EPYC, Intel Xeon).", "r²SCAN single point with a core hole, and its absorption at that density, in VASP, 2 runs (167 to 168 atoms): 2,943 to 3,010 s each on 16 vCPUs (AMD EPYC).", "r²SCAN single point with half a core hole, and its absorption at that density, in VASP, 2 runs (167 to 168 atoms): 2,572 to 2,722 s each on 16 vCPUs (AMD EPYC, Intel Xeon).", "LAK single point with a core hole, and its absorption at that density, in VASP, 2 runs (167 to 168 atoms): 2,591 to 3,127 s each on 16 vCPUs (AMD EPYC).", "LAK ground state, with core levels and field gradients, in VASP, 2 runs (167 to 168 atoms): 783 to 788 s each on 16 vCPUs (AMD EPYC, Intel Xeon)."]}